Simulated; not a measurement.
{"formula": "LaInPo2", "space_group": "Amm2", "property": "refractive index and optical absorption", "method": {"name": "r²SCAN with spin–orbit coupling, by independent particles, with the shift that would give HSE06's gap without the coupling, and without excitons, local fields or phonons", "program": "dft", "known_error": "In our tests it missed 15 measured gaps of compounds of Tl, Pb or Bi by 0.4 eV on average, mostly too low, and eight refractive indices were 4% too high."}, "notes": ["Each transition is smeared by 0.1 eV, which limits how well an onset is placed.", "The remaining notes are on the crystal's structure and ground state.", "Nearly all the compounds of Po from which the hull is built are copies of like elements' compounds, so a missing competing phase is likelier than usual.", "The ground state's two gaps alone don't show whether spin–orbit coupling has inverted the bands.", "Without spin–orbit coupling, the gap in r²SCAN+rVV10 of a compound of Pb, Bi or Po can be far wider than the real one, as it is in PbTe and Bi₂Te₃.", "With spin–orbit coupling a gap in r²SCAN+rVV10 is usually too narrow, unless the bands are inverted, so it needn't be nearer the real one than the gap without."], "values": {"refractive_index_at_long_wavelengths": 5.32, "electronic_permittivity": 28.3, "refractive_index_at_589_nm": 3.33, "refractive_index_at_589_nm_by_polarisation": {"along a": 2.67, "along b": 2.81, "along c": 4.45}, "birefringence_at_long_wavelengths": 2.099, "birefringence_at_589_nm": 1.779, "abbe_number": null, "onset_of_direct_absorption_at_1_per_μm_eV": 0.31, "onset_above_band_gap_eV": 0.09, "onset_of_direct_absorption_at_10_per_μm_eV": 0.9, "direct_absorption_at_589_nm_per_μm": 49, "efficiency_of_an_ideal_solar_cell_0.5_μm_thick_by_direct_absorption_percent": 2.3}, "structure": {"cell": {"a": 4.734, "b": 4.53, "c": 12.329}, "sites": [["La", "2a", 0, 0, 0], ["In", "2b", 0.5, 0, 0.192], ["Po", "2a", 0, 0, 0.7101], ["Po", "2b", 0.5, 0, 0.431]], "relaxed_in": "r²SCAN+rVV10", "starting_structure": "a guess, made by putting other elements into another crystal's structure, with its cell estimated from like compounds, by learned potentials and a fit to DFT's volumes"}, "ground_state": {"method": "r²SCAN+rVV10", "program": "dft", "energy_above_hull_meV_per_atom": 0, "magnetic_order": "none"}, "notes_on_the_results": {"notes": ["Every transition is moved up by 0.07 eV, which without the coupling would make the least direct gap 0.39 eV, as in HSE06. The coupling narrows r²SCAN's least direct gap by 0.11 eV, to 0.22 eV, which the shift makes 0.28 eV. It narrows r²SCAN's band gap by 0.13 eV, and the same change turns the 0.36 eV in HSE06 into 0.23 eV.", "Some polarisation reaches 1 per μm at 0.28 eV, and at 0.78 eV all of them do, a spread of 0.50 eV. By axis, it is first reached at 0.28 eV along a, 0.44 eV along b and 0.78 eV along c.", "Up to 7 eV, the mean ε₂, smoothed by 0.1 eV, has a peak of 30 at 1.5 eV.", "Light of 589 nm lies above the direct gap, so the index there is the real part of a complex one, which we haven't tested and which can change fast with the wavelength. The mean index doesn't rise from 656 nm to 486, where it is 3.55 and 3.47, so it has no Abbe number.", "Sunlight (AM1.5G) offers 69.0 mA/cm² above the band gap of 0.23 eV, of which a film 500 nm thick on a mirror, with no reflection at its front, absorbs 68.4 by direct transitions. With only the radiative loss of a perfect absorber with that gap, a film's efficiency would be 2.3%.", "Without the coupling, by the same functional and shift, absorption would reach 1 per μm at 0.44 eV, which is 0.08 eV above its band gap of 0.36 eV; the spread between polarisations would be 0.80 eV; at 589 nm the absorption would be 46 per μm and the index 3.49; a film's efficiency would be 7.4%.", "The coupling could be strong enough here to have inverted the bands, which this crystal's symmetry wouldn't show. If it has, this isn't an ordinary insulator's spectrum. r²SCAN misplaces the f levels of La, so the transitions from or to them are unreliable.", "The onsets share the error of HSE06's gap. In our tests on 27 semiconductors to which it gave under 1 eV, HSE06 missed the measured gap by 0.2 eV on average."]}, "run_times": {"this_property": ["r²SCAN single point, 2 runs (4 atoms): 7 s (72 k-points) and 14 s (270 k-points) on 4 vCPUs (Intel Xeon).", "r²SCAN single point with band energies, 4 runs (4 atoms, 200 k-points): from 14 s (bands at 28 k-points) to 25 s (bands at 170 k-points) on 4 vCPUs (Intel Xeon), summing to 70 s.", "HSE06 single point with band energies, 3 runs (4 atoms, 144 k-points): from 17 s to 40 s (both of those: bands at 7 k-points) on 16 vCPUs, summing to 77 s.", "r²SCAN+SOC single point with band energies (4 atoms, 120 k-points, with a search for the band edges over many further k-points): 2.8 min on 16 vCPUs (Intel Xeon).", "r²SCAN+SOC ground state and band symmetries (4 atoms, 6×6×6 k-mesh): 38 s on 16 vCPUs (Intel Xeon).", "r²SCAN+SOC single point with independent-particle optics (4 atoms, 384 k-points, 10,368-point k-mesh for the optics, 72 empty bands): 28 min on 32 vCPUs (Intel Xeon).", "r²SCAN single point with independent-particle optics (4 atoms, 384 k-points, 10,368-point k-mesh for the optics, 36 empty bands): 2.5 min on 16 vCPUs (AMD EPYC).", "r²SCAN single point with independent-particle optics (4 atoms, 240 k-points, 36 empty bands, k·p interpolation between the k-points): 17 min on 4 vCPUs (Intel Xeon).", "Together these used 18 vCPU-hours."]}}